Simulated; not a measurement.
{"formula": "LaMoO4", "space_group": "C2/c", "property": "surface energy and band edges", "of": {"face": "(1 1 0)", "terminations": ["O, with O at 1.29 Å, Mo at 1.46 Å and O at 2.30 Å beneath it as cut", "O, with O at 1.29 Å, Mo at 1.46 Å and O at 2.30 Å beneath it as cut"]}, "method": {"name": "r²SCAN+U (U = 2.7 eV on Mo) on a slab", "program": "dft"}, "notes": ["Those differ slightly, which adds to the error of any difference between the runs, and can by itself fail a check.", "The cut isn't flat, but goes round some atoms.", "The cut breaks 18.2 La–O (2.43 to 2.62 Å) and 12.1 Mo–O (2.41 Å) bonds per nm², for the two new faces together.", "The slab's two sides end in the same planes, but their atoms may lie differently, so its energy and stress are their means, and any pair of numbers has one for each.", "In the slab, the orbitals that have a U started from the crystal's own filling. The free atoms were slightly shaken. The outer ions' other fillings weren't searched, and one may lie lower.", "The slab is bare and stoichiometric. A learned potential (PET-OMat) chose its cut and starting positions, from which r²SCAN+U relaxed it.", "The remaining notes are on the crystal's structure and ground state.", "The gap in r²SCAN+U may be too narrow, but a U on Mo or W can also open a gap in a crystal that is really a metal.", "r²SCAN+U can choose the wrong magnetic order, or give one to a crystal that really has none.", "A U can give moments to a compound with one d electron that really has none, as it does the metal SrVO₃, and VO₂, whose ions really pair."], "caution": "Some of these results are doubtful; see the notes after them.", "structure": {"cell": {"a": 7.211, "b": 11.551, "c": 5.152, "beta": 129.69}, "sites": [["La", "4e", 0, 0.1333, 0.25], ["Mo", "4e", 0, 0.5966, 0.25], ["O", "8f", 0.1381, 0.2986, 0.6446], ["O", "8f", 0.2298, 0.4655, 0.187]], "relaxed_in": "r²SCAN+U (U = 2.7 eV on Mo)", "starting_structure": "a calculated one from the Alexandria database", "slab": {"atoms": 72, "thickness_A": 15.0, "surface_cell": {"a": 6.81, "b": 10.3, "gamma": 109.8}}}, "values": {"mean_surface_energy_J_per_m2": null, "ionisation_energy_eV": null, "electron_affinity_eV": null}, "ground_state": {"method": "r²SCAN+U", "program": "dft", "energy_above_hull_meV_per_atom": 10, "magnetic_order": "antiferromagnetic"}, "notes_on_the_results": {"notes": ["The slab, or the cell that it's set against, may not have kept the crystal's state of spins and orbitals. So its figures are unreliable, and none is given as a value.", "The remaining notes are on the crystal's structure and ground state.", "Learned potentials relaxed some other structures of this formula and put them higher, and DFT didn't calculate them, so one may still be lower.", "A U works against bonds between atoms of Mo or W, and favours moments in their place: in our tests with r²SCAN, it removed the pairs of MoO₂'s measured structure, and took the real La₂Mo₂O₇ from 9 to 67 meV per atom above the hull. Here such atoms have moments and lie near enough to bond, so those moments, the structure and any gap may be false, and the crystal may seem more stable than it is."], "on_the_method": {"known_error": "None applies, since it gives no value."}}, "run_times": {"this_property": ["The learned potential PET-OMat, first guess at the structure, which DFT may not use (24 atoms): 13 s on 4 vCPUs (AMD EPYC).", "The learned potential PET-OMat, screening and relaxations of candidate slabs, 4 runs: from 1.9 min (at most 96 atoms, 1 face) to 4.9 min (at most 96 atoms, 11 faces) on 16 vCPUs, summing to 14 min.", "r²SCAN+U relaxation in a fixed cell, 9 runs (spin-polarised): from 39 s (24 atoms, 30 k-points, 7 steps) to 5.3 min (72 atoms, 9 k-points, cell with vacuum, 8 steps) on 16 vCPUs (AMD EPYC), summing to 22 min.", "r²SCAN+U single point, 15 runs (spin-polarised): from 8 s (24 atoms, 40 k-points) to 2.6 min (72 atoms, 15 k-points, cell with vacuum) on 16 vCPUs (AMD EPYC), summing to 14 min.", "r²SCAN+U single point with band energies, 4 runs (spin-polarised): from 7 s (24 atoms, 24 k-points, bands at 1 k-point) to 5.7 min (72 atoms, 12 k-points, bands at 29 k-points, cell with vacuum) on 16 vCPUs (AMD EPYC), summing to 15 min.", "HSE06 single point with band energies (24 atoms, 24 k-points, bands at 3 k-points, spin-polarised): 52 s on 16 vCPUs (AMD EPYC).", "PBEsol+U single point, 2 runs (24 atoms, 8 k-points, spin-polarised): 7 to 11 s each on 4 vCPUs (Intel Xeon).", "PBEsol+U search for the lowest filling of the orbitals (24 atoms, 8 k-points, spin-polarised, light settings): 48 s on 4 vCPUs (AMD EPYC 9R45).", "HSE06 single point with band energies (24 atoms, 24 k-points, bands at 3 k-points, spin-polarised): 7.6 min on 16 vCPUs (AMD EPYC).", "HSE06 single point, 2 runs (48 atoms, 6 k-points, spin-polarised, cell with vacuum): 40 to 63 min each on 16 vCPUs (AMD EPYC).", "HSE06 single point (72 atoms, 4 k-points, spin-polarised, cell with vacuum): 43 min on 32 vCPUs (AMD EPYC).", "r²SCAN+U relaxation in a fixed cell (72 atoms, 6 k-points, spin-polarised, cell with vacuum, 15 steps): 54 min on 16 vCPUs (AMD EPYC).", "Together these used 84 vCPU-hours.", "These runs were for 4 cuts of its faces together."]}}